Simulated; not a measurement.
{"material": "TiN(001) on HfN(110) (rock salt structure)", "family": "metal films on conducting carbides and nitrides", "design": {"metal": "TiN(001)", "substrate": "HfN(110)"}, "interface": "TiN(001) on HfN(110) (rock salt structure)", "metal_structure": "rock salt", "model": "A clean film on a clean face, at 0 K. It is strained to a common cell with at least six of its atoms to a layer, and never to a smaller one or a multiple of that, even where the two lattices match, so it usually meets the face at many different sites. The work of adhesion is the work to part them, or twice the metal's surface energy if that is less. The contact angle follows from it by the Young–Dupré equation.", "method": "r²SCAN+rVV10 with PAW at 450 eV, in the DFT code. The learned potential PET-MAD searched for the face's reconstruction and the film's placing, and DFT relaxed the lowest that it found, with the ceramic's lower half held and the film's outer layers rigid. There is no dipole correction. Each material's crystal and surface energy, and an insulator's band edges, were calculated once beforehand, and aren't among this design's timed runs.", "check_against_measurements": {"summary": "The work of adhesion was compared with published wetting, mostly read at second hand (Samsonov 1980, Xiao 1996, Nicholas 1998, Frage 2002, and others). Nearly all is of liquid drops, whose works were divided by 0.78, the median ratio of the liquids' measured tensions to the calculated surface energies. Only six pairs on these crystals were scored, too few for a verdict. Changes between Ag, Cu, Co and Ni on TiN were 0.89 J/m² off, against 1.68 for predicting none. The one change of substrate was 2.7 J/m² off, against a single doubtful angle for Co on ZrN, so the least change is supported only for a change of metal. On TiN and TiC, Ag, Cu, Co and Sn came out 0.5 to 1.2 J/m² too high. Pairs that reacted in the laboratory or were disputed were left out, though some are allowed here, such as Co on TiC. The angle was not scored, and the height is unchecked. Those six are all on the rock salt structure. Two that were found later, Cu on Mo₂C and Ag on Ti₂SnC, were missed by 0.1 and 0.2 J/m². The second was calculated to wet fully, so its value is just twice silver's surface energy. The other structures are unchecked, as are films of Sb, Bi and compounds.", "properties": {"work of adhesion": {"bar": "missed, with an error in a change of 1.30 J/m² where at most 0.45 was allowed, on 4 independent changes where 8 were needed", "least_change_taken_as_resolved": "1.5 J/m²"}}}, "warnings": ["The film is perfectly ordered, and none of its elements is let gather at a face. Its contact angle is only formal."], "caution": "Some of these results are doubtful; see the notes after them.", "work_of_adhesion_J_per_m2": 2.62, "work_to_part_J_per_m2": 2.62, "work_to_part_before_sides_relax_J_per_m2": 4.37, "work_to_part_by_PET_MAD_J_per_m2": 1.93, "given_back_as_sides_relax_J_per_m2": {"film": 1.48, "ceramic": 0.26}, "contact_angle_degrees": 62, "metal_surface_energy_J_per_m2": 1.78, "ceramic_surface_energy_mean_of_both_faces_J_per_m2": 3.13, "first_layer_above_highest_ceramic_atom_angstrom": 2.13, "first_layer_to_nearest_ceramic_atom": {"N–N": {"least_angstrom": 2.73, "mean_angstrom": 3.03, "film_atoms": 6, "film_atoms_near_the_least": 3, "near_means_within_angstrom": 0.35}, "N–Hf": {"least_angstrom": 2.22, "mean_angstrom": 2.91, "film_atoms": 6, "film_atoms_near_the_least": 3, "near_means_within_angstrom": 0.35}, "Ti–N": {"least_angstrom": 2.02, "mean_angstrom": 2.89, "film_atoms": 6, "film_atoms_near_the_least": 3, "near_means_within_angstrom": 0.35}, "Ti–Hf": {"least_angstrom": 2.75, "mean_angstrom": 2.95, "film_atoms": 6, "film_atoms_near_the_least": 5, "near_means_within_angstrom": 0.35}}, "in_the_top_angstrom_of_a_cell_of_the_bare_face": "1 Hf and 1 N", "area_angstrom2": 57.7, "film_principal_strains": [0.0686, 0.0075], "angle_as_laid_between_film_shortest_in_plane_bond_and_face_shortest_repeat_degrees": 0.0, "k_mesh": [6, 2, 1], "structure_relaxed_by_PET_MAD": {"cell_angstrom": [[0.0, 4.515, 0.0], [-12.77, 0.0, 0.0], [0.0, 0.0, 27.74]], "elements": ["N", "N", "N", "N", "Hf", "Hf", "Hf", "Hf", "N", "N", "N", "N", "Hf", "Hf", "Hf", "Hf", "N", "N", "N", "N", "Hf", "Hf", "Hf", "Hf", "N", "N", "N", "N", "Hf", "Hf", "Hf", "Hf", "N", "N", "N", "N", "Hf", "Hf", "Hf", "Hf", "N", "N", "N", "N", "Hf", "Hf", "Hf", "Hf", "Ti", "Ti", "Ti", "Ti", "Ti", "Ti", "N", "N", "N", "N", "N", "N", "Ti", "Ti", "Ti", "Ti", "Ti", "Ti", "N", "N", "N", "N", "N", "N", "Ti", "Ti", "Ti", "Ti", "Ti", "Ti", "N", "N", "N", "N", "N", "N", "Ti", "Ti", "Ti", "Ti", "Ti", "Ti", "N", "N", "N", "N", "N", "N"], "positions_angstrom": [[-9.58, 2.262, 5.567], [-6.387, 2.262, 5.567], [-3.194, 2.262, 5.567], [-0.002, 2.262, 5.567], [-9.579, 0.004, 5.5], [-6.387, 0.004, 5.5], [-3.194, 0.004, 5.5], [-0.002, 0.004, 5.5], [-7.983, 0.005, 7.036], [-4.79, 0.005, 7.036], [-1.598, 0.005, 7.036], [-11.175, 0.005, 7.036], [-7.983, 2.262, 6.962], [-4.791, 2.262, 6.962], [-1.598, 2.262, 6.962], [-11.176, 2.262, 6.962], [-9.578, 2.258, 8.647], [-6.385, 2.258, 8.647], [-3.193, 2.258, 8.647], [0.0, 2.258, 8.647], [-9.578, 0.0, 8.647], [-6.385, 0.0, 8.647], [-3.193, 0.0, 8.647], [0.0, 0.0, 8.647], [-8.023, 0.001, 10.321], [-4.837, 0.002, 10.196], [-1.525, 0.003, 10.216], [-11.152, 0.002, 10.353], [-8.019, 2.258, 10.306], [-4.808, 2.26, 10.195], [-1.565, 2.261, 10.23], [-11.162, 2.259, 10.32], [-9.57, 2.254, 11.996], [-6.428, 2.256, 11.831], [-3.174, 2.258, 11.75], [0.006, 2.261, 11.91], [-9.563, -0.002, 12.121], [-6.375, -0.001, 11.919], [-3.18, 0.002, 11.698], [-0.035, 0.004, 12.009], [-7.851, -0.003, 13.516], [-4.682, 0.001, 13.242], [-1.77, -0.002, 13.292], [-11.245, -0.003, 13.544], [-7.828, 2.254, 13.655], [-4.722, 2.258, 13.239], [-1.735, 2.276, 13.379], [-11.255, 2.257, 13.644], [-5.302, 2.25, 15.982], [-3.502, 4.512, 14.872], [-9.455, 2.255, 16.112], [-7.403, 4.51, 15.887], [-13.485, 2.133, 16.005], [-11.491, 4.497, 15.868], [-3.314, 2.256, 14.98], [-13.534, 4.589, 16.027], [-7.387, 2.252, 15.852], [-5.26, 4.514, 15.959], [-11.508, 2.238, 15.869], [-9.448, 4.506, 16.07], [-5.106, 4.509, 17.973], [-3.057, 2.256, 18.157], [-9.44, 4.504, 18.076], [-7.315, 2.255, 18.019], [-13.764, 4.493, 17.974], [-11.569, 2.262, 18.045], [-5.158, 2.253, 18.001], [-3.054, 4.508, 18.05], [-9.438, 2.249, 18.092], [-7.301, 4.511, 18.009], [-13.725, 2.257, 18.02], [-11.558, 4.502, 18.036], [-5.18, 2.253, 20.128], [-3.052, 4.51, 20.128], [-9.437, 2.253, 20.128], [-7.309, 4.51, 20.128], [-13.694, 2.253, 20.128], [-11.566, 4.51, 20.128], [-3.052, 2.253, 20.128], [-13.694, 4.51, 20.128], [-7.309, 2.253, 20.128], [-5.181, 4.51, 20.128], [-11.566, 2.253, 20.128], [-9.437, 4.51, 20.128], [-5.18, 4.51, 22.24], [-3.052, 2.253, 22.24], [-9.437, 4.51, 22.24], [-7.309, 2.253, 22.24], [-13.694, 4.51, 22.24], [-11.566, 2.253, 22.24], [-5.18, 2.253, 22.24], [-3.052, 4.51, 22.24], [-9.437, 2.253, 22.24], [-7.309, 4.51, 22.24], [-13.694, 2.253, 22.24], [-11.566, 4.51, 22.24]]}, "structure_relaxed_by_DFT": {"cell_angstrom": [[0.0, 4.515, 0.0], [-12.77, 0.0, 0.0], [0.0, 0.0, 27.74]], "elements": ["N", "N", "N", "N", "Hf", "Hf", "Hf", "Hf", "N", "N", "N", "N", "Hf", "Hf", "Hf", "Hf", "N", "N", "N", "N", "Hf", "Hf", "Hf", "Hf", "N", "N", "N", "N", "Hf", "Hf", "Hf", "Hf", "N", "N", "N", "N", "Hf", "Hf", "Hf", "Hf", "N", "N", "N", "N", "Hf", "Hf", "Hf", "Hf", "Ti", "Ti", "Ti", "Ti", "Ti", "Ti", "N", "N", "N", "N", "N", "N", "Ti", "Ti", "Ti", "Ti", "Ti", "Ti", "N", "N", "N", "N", "N", "N", "Ti", "Ti", "Ti", "Ti", "Ti", "Ti", "N", "N", "N", "N", "N", "N", "Ti", "Ti", "Ti", "Ti", "Ti", "Ti", "N", "N", "N", "N", "N", "N"], "positions_angstrom": [[-9.58, 2.262, 5.567], [-6.387, 2.262, 5.567], [-3.194, 2.262, 5.567], [-0.002, 2.262, 5.567], [-9.579, 0.004, 5.5], [-6.387, 0.004, 5.5], [-3.194, 0.004, 5.5], [-0.002, 0.004, 5.5], [-7.983, 0.005, 7.036], [-4.79, 0.005, 7.036], [-1.598, 0.005, 7.036], [-11.175, 0.005, 7.036], [-7.983, 2.262, 6.962], [-4.791, 2.262, 6.962], [-1.598, 2.262, 6.962], [-11.176, 2.262, 6.962], [-9.578, 2.258, 8.647], [-6.385, 2.258, 8.647], [-3.193, 2.258, 8.647], [0.0, 2.258, 8.647], [-9.578, 0.0, 8.647], [-6.385, 0.0, 8.647], [-3.193, 0.0, 8.647], [0.0, 0.0, 8.647], [-8.007, -0.001, 10.331], [-4.824, 0.0, 10.209], [-1.543, 0.003, 10.222], [-11.158, 0.0, 10.348], [-8.002, 2.256, 10.317], [-4.802, 2.258, 10.209], [-1.572, 2.26, 10.236], [-11.162, 2.258, 10.332], [-9.572, 2.255, 11.958], [-6.424, 2.257, 11.835], [-3.176, 2.26, 11.751], [0.014, 2.264, 11.891], [-9.564, -0.003, 12.082], [-6.353, -0.001, 11.924], [-3.175, 0.007, 11.713], [-0.031, 0.005, 11.981], [-7.872, -0.006, 13.493], [-4.677, 0.0, 13.252], [-1.746, 0.003, 13.28], [-11.234, -0.008, 13.51], [-7.858, 2.252, 13.592], [-4.709, 2.258, 13.251], [-1.724, 2.283, 13.355], [-11.243, 2.253, 13.596], [-5.349, 2.238, 15.927], [-3.495, 4.516, 14.889], [-9.473, 2.239, 16.045], [-7.434, 4.504, 15.723], [-13.523, 2.091, 15.954], [-11.514, 4.49, 15.707], [-3.271, 2.249, 15.038], [-13.564, 4.588, 15.953], [-7.418, 2.243, 15.788], [-5.283, 4.509, 15.912], [-11.534, 2.224, 15.801], [-9.47, 4.494, 16.003], [-5.153, 4.498, 17.92], [-3.085, 2.259, 18.054], [-9.469, 4.498, 18.004], [-7.337, 2.238, 17.956], [-13.777, 4.461, 17.9], [-11.596, 2.249, 17.974], [-5.19, 2.245, 17.922], [-3.081, 4.484, 17.954], [-9.465, 2.243, 17.999], [-7.337, 4.5, 17.912], [-13.747, 2.252, 17.938], [-11.582, 4.483, 17.941], [-5.21, 2.242, 20.042], [-3.081, 4.5, 20.042], [-9.466, 2.242, 20.042], [-7.338, 4.5, 20.042], [-13.723, 2.242, 20.042], [-11.595, 4.5, 20.042], [-3.081, 2.242, 20.042], [-13.723, 4.5, 20.042], [-7.338, 2.242, 20.042], [-5.21, 4.5, 20.042], [-11.595, 2.242, 20.042], [-9.466, 4.5, 20.042], [-5.21, 4.5, 22.155], [-3.081, 2.242, 22.155], [-9.466, 4.5, 22.155], [-7.338, 2.242, 22.155], [-13.723, 4.5, 22.155], [-11.595, 2.242, 22.155], [-5.21, 2.242, 22.155], [-3.081, 4.5, 22.155], [-9.466, 2.242, 22.155], [-7.338, 4.5, 22.155], [-13.723, 2.242, 22.155], [-11.595, 4.5, 22.155]]}, "notes_on_the_results": {"known_limit": "The work to part is the strained film's, while the metal's surface energy is the unstrained one. The contact angle, the cap on the work of adhesion and any interface energy therefore mix the two, and may be biased where the strain changes the film's area by over 5%, as it does in this cell. The size of that bias wasn't calculated. ", "warnings": ["The first layer has been pulled out of shape. For 1 of its 6 Ti and 1 of its 6 N, the nearest atom of the film's other layers is 3.02 to 3.09 Å away, against 2.11 Å as it was laid. Parting the film just behind that layer wasn't calculated."]}, "run_times": ["search of a film's placings with PET-MAD (96 atoms): 78 s on 16 vCPUs (AMD EPYC).", "r²SCAN+rVV10 relaxation of a slab, 5 runs (48 to 96 atoms): 29 to 441 s each on 16 vCPUs (AMD EPYC, Intel Xeon)."]}